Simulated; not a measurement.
{"formula": "Hf2NbRh", "space_group": "P4/mmm", "property": "Bader charges", "method": {"name": "r²SCAN, with Bader's analysis of the density", "program": "our DFT code", "known_error": "In our tests on over 100 crystals, our DFT code's and VASP's mean charges of an element differed by 0.01 e in the median, and by about 0.3 e at most, in perchlorates, where our DFT code's match a calculation with all the electrons."}, "notes": ["A Bader charge is not an oxidation state: in a salt it's usually smaller, and in an alloy it also counts how the atoms share the space.", "Our own script averages the atoms' charges, and gives any maximum of the density on a bond between two like atoms of a non-metal or metalloid to those atoms.", "Electrons between the atoms, as in an electride, count as an atom's unless the density has a maximum there.", "The values leave out spin–orbit coupling."], "values": {"mean_charges_e": {"Hf": 1.1, "Nb": -0.45, "Rh": -1.75}, "mean_basin_volumes_Å3": {"Hf": 15.2, "Nb": 19.8, "Rh": 22.9}}, "structure": {"cell": {"a": 4.757, "c": 3.226}, "sites": [["Hf", "2e", 0, 0.5, 0.5], ["Nb", "1a", 0, 0, 0], ["Rh", "1c", 0.5, 0.5, 0]], "relaxed_in": "r²SCAN", "starting_structure": "a calculated one from the Alexandria database"}, "ground_state": {"method": "r²SCAN", "program": "our DFT code", "energy_above_hull_meV_per_atom": 95, "magnetic_order": "none"}, "run_times": {"this_property": ["Our DFT code, r²SCAN single point with Bader charges (4 atoms, 2,744 k-points): 47 s on 4 vCPUs (Intel Xeon)."]}}